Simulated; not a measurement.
{"material": "amorphous Sn₄₄Ga₂₉In₂₇ oxide", "family": "amorphous oxide semiconductors", "design": {"base": "Sn", "second": "Ga", "second_percent": 29, "third": "In", "third_percent": 27, "fourth": null, "fourth_percent": 0}, "nominal_atomic_percent": {"Ga": 10.66, "In": 9.93, "O": 63.24, "Sn": 16.18}, "method": "The learned potential PET-MAD-S 1.6 cooled 6 melts of about 99 atoms (starting temperature 3500 to 3800 K) at 78 to 84 K/ps, with its pressure corrected to DFT's, to 45% of their starting temperature, and then to 300 K in a few ps. r²SCAN+rVV10 then relaxed each glass's atoms and volume at 0 K. Springs kept the hot anions from pairing. So fast a quench leaves more disorder than a real glass has, and the composition may really crystallise or unmix. VASP then calculated the cells in r²SCAN+rVV10 at one k-point, without spin. A cell counts as relaxed if no force is over 0.15 eV/Å. A learned potential proposes how the ions follow a strain or a field, and directions in which it slides are pinned. That can leave one cell's modulus a fifth too high. The moduli are Voigt's averages, an upper bound. Neighbours are counted within 1.32 times the cation's usual distance to its three nearest anions, and their means are over the cations. The mean bond length averages each kind of bond's median. The formation energy is from the elements' crystals and molecules, whose runs had their own cutoff and k-meshes, with no correction. The electrons' responses are plain r²SCAN's. ε∞ is from our DFT code, by perturbation theory on a 3×3×3 mesh, with the cells as VASP had relaxed them. The ions' part of κ is VASP's, with Born charges from a finite field at one k-point. The spectrum is VASP's, of independent electrons on a 3×3×3 mesh, with the empty bands raised by HSE06's shift. Tauc's line is fitted where α is 30,000 to 200,000 per cm, and no gap is given where it ends well below the cells' lowest transitions. The index is at 633 nm, from our DFT code's ε∞, with that spectrum's dispersion.", "check_against_measurements": {"summary": "Against measurements on dense films and bulk glasses of oxides and oxynitrides, this method's mean error, and its root-mean-square error in a change, were: density 1% low and 5% (45 cases); Young's modulus 18% low and 21% (29 cases); index 1% high and 3% (34 cases); dielectric constant κ 3% low and 37% (76 cases); Tauc gap 13% low and 23% (31 cases, and 1 with no value). Over amorphous materials of all sorts, they were 1% high and 2% for 50 bond lengths, and 1% high and 13% for 53 coordination numbers. No formation energy or thermal conductivity was compared. Those cases had ε∞ from VASP's finite field at one k-point, so the index and κ with our DFT code's ε∞ haven't been compared with measurements.", "properties": {"density": {"bar": "met", "least_change_taken_as_resolved": "12%"}, "Young's modulus": {"bar": "missed, with an error in a change of 21% (23% among films), against a bar of 11% and 64% for predicting no change", "least_change_taken_as_resolved": "26%"}, "refractive index": {"bar": "missed, with an error in a change of 4.1% among films, against a bar of 3.5% and 19% for predicting no change", "least_change_taken_as_resolved": "7%"}, "dielectric constant κ": {"bar": "missed, with an error in a change of 37% (45% among films), against a bar of 15% and 90% for predicting no change", "least_change_taken_as_resolved": "57%"}, "mean bond length": {"bar": "missed, with an error in a change of 2.7% among films, against a bar of 2% and 22% for predicting no change", "least_change_taken_as_resolved": "4%"}, "mean coordination number": {"bar": "missed, with an error in a change of 13% (15% among films), against a bar of 10% and 69% for predicting no change", "least_change_taken_as_resolved": "17%"}}}, "density_g_per_cm3": {"mean": 6.409, "standard_error": 0.04, "cells": 6}, "youngs_modulus_gpa": {"mean": 124.098, "standard_error": 2.574, "cells": 6}, "refractive_index": {"mean": 2.111, "standard_error": 0.009, "cells": 4}, "static_dielectric_constant": {"mean": 14.788, "standard_error": 0.539, "cells": 4}, "mean_coordination": {"mean": 5.509, "standard_error": 0.031, "cells": 6}, "mean_bond_length_angstrom": {"mean": 2.054, "standard_error": 0.003, "cells": 6}, "formation_energy_ev_per_atom": {"mean": -1.828, "standard_error": 0.004, "cells": 6}, "reuss_lower_bound_on_youngs_modulus_gpa": 112.678, "neighbours": {"Ga": {"O": {"number": 4.762, "median_distance_angstrom": 1.902}}, "In": {"O": {"number": 5.797, "median_distance_angstrom": 2.17}}, "O": {"Ga": {"number": 0.8, "median_distance_angstrom": 1.902}, "In": {"number": 0.912, "median_distance_angstrom": 2.17}, "Sn": {"number": 1.491, "median_distance_angstrom": 2.064}}, "Sn": {"O": {"number": 5.823, "median_distance_angstrom": 2.064}}}, "notes_on_the_results": {"remarks": ["HSE06's highest filled and lowest empty levels at Γ, which may be a defect's, lie 2.51, 2.50, 2.53, 2.55 eV apart in the cells. It puts the six levels on each side of the gap 1.13 eV further apart, on average, than r²SCAN does.", "No Tauc gap is given, since the fitted line ends below the cells' lowest transitions.", "The cells' own indices are 2.100, 2.091, 2.134, 2.118, and those cells' mean density is 6.432 g/cm³."]}, "run_times": ["r²SCAN response to a field in our DFT code, 4 runs (98 atoms): 28 to 32 s each on one H100."]}